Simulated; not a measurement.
{"formula": "HfPd5In2", "space_group": "I4/mmm", "property": "plasma frequency and Fermi velocity", "method": {"name": "r²SCAN", "program": "The DFT code and BoltzTraP2 26.3.1", "known_error": "In our tests on 28 metals, its plasma frequencies missed the measured ones by 13% in the median and were mostly too high, most of all in the magnets Fe and FeSn, at 1.7 and 2.6 times the measured."}, "notes": ["BoltzTraP2 interpolated the bands from 351 irreducible k-points. The sums over the Fermi surface are at 300 K, without spin–orbit coupling. The plasma frequency is Drude's, unscreened. All electrons are taken to have one mean free path λ, which isn't calculated. Correlations that make electrons heavier are left out."], "values": {"plasma_frequency_eV": 3.84, "rms_fermi_velocity_1e5_m_per_s": 6.49, "resistivity_times_mean_free_path_1e-16_ohm_m2": 23.3, "lowest_plasma_frequency_eV": 3.43, "highest_plasma_frequency_eV": 4.03, "resistivity_times_mean_free_path_along_best_axis_1e-16_ohm_m2": 21.4, "resistivity_times_mean_free_path_along_worst_axis_1e-16_ohm_m2": 28.4}, "structure": {"cell": {"a": 4.142, "c": 15.477}, "sites": [["Hf", "2a", 0, 0, 0], ["Pd", "2b", 0, 0, 0.5], ["Pd", "8g", 0, 0.5, 0.1227], ["In", "4e", 0, 0, 0.2564]], "relaxed_in": "r²SCAN", "starting_structure": "a calculated one from the Alexandria database"}, "ground_state": {"method": "r²SCAN", "program": "dft", "energy_above_hull_meV_per_atom": 46, "magnetic_order": "none"}, "notes_on_the_results": {"notes": ["The plasma frequency is 4.03 eV in the ab plane and 3.43 along c, with a root mean square of 3.84. On their own k-mesh, these sums have 0.22 states per eV and atom at the Fermi level.", "The resistivity times λ is 21.4 × 10⁻¹⁶ Ω m² in the ab plane and 28.4 along c, with a harmonic mean of 23.3."]}, "run_times": {"this_property": ["r²SCAN single point with band energies, 2 runs (8 atoms, 400 k-points): 15 s (bands at 60 k-points) and 23 s (bands at 161 k-points) on 4 vCPUs (AMD EPYC).", "r²SCAN single point with band energies, 3 runs (8 atoms, 400 k-points): from 14 s (bands at 351 k-points) to 16 s (bands at 320 k-points) on 16 vCPUs (AMD EPYC), summing to 45 s.", "BoltzTraP2, band interpolation and Boltzmann transport, 3 runs (8 atoms, 3 bands): from 6 s (60 irreducible k-points) to 10 s (351 irreducible k-points) on 4 vCPUs (AMD EPYC), summing to 23 s.", "Together these used 16 vCPU-minutes."]}}